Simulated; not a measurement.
{"property": "adsorption energy", "adsorbate": "Hf(OEt)4", "adsorbate_name": "tetraethoxohafnium", "adsorbate_formula": "C8H20HfO4", "surface": "W(110), with half a layer of O in threefold hollows (2×1)", "series": ["Adsorption of compounds of Hf on W(110), with half a layer of O in threefold hollows (2×1), changing the ligands", "Adsorption of Hf(OEt)4 on metals with adsorbed O, changing the metal, with its usual cover of O"], "definition": "The energy of the slab with one adsorbate, less those of the relaxed clean slab and the free adsorbate, so that a negative one means binding. It has no zero-point, thermal or spin–orbit term.", "method": "Plane-wave PAW DFT, with a dipole correction and Gaussian smearing of 0.2 eV, extrapolated to none. r²SCAN+rVV10 relaxed the slabs at a cutoff of 570 eV with a shifted 2×2 mesh, and their energies are single points with a shifted 3×3 mesh. rev-vdW-DF2 and vdW-DF2 each relaxed the lowest structure and its references again, with no search of its own (so a looser form may be lower in it) and with the slab scaled to its own lattice, at 510 eV (570 for vdW-DF2). The free adsorbate is in a box, at Γ with 0.01 eV of smearing, relaxed from a conformer that the learned potential OrbMol chose. The DFT code's cutoffs are the middle of a smooth edge, and its single points have its search for lower electronic states. The slab's runs have no spin.", "slab": "The slab was cut from the bulk crystal, with 4 atomic layers. The lowest 2 are held at the bulk's places. Its pattern was then repeated in a wider cell. Its cell has 96 W and 12 O, and one adsorbate on one side, which is 0.59 per nm².", "search": "The learned potential PET-MAD with D3 and another learned potential proposed poses from 240 starts and 48 further moves. DFT took a few steps in 10 trials, and went on to relax 5. The search was for the whole molecule, and didn't look for its reactions, whose products may lie much lower. Starts were put in contact, so a barrier may lie between the gas and a structure here.", "known_errors": "This sort of face wasn't checked against measurements. On others r²SCAN+rVV10 mostly bound small adsorbates too strongly, with mean errors of 23% for atoms, radicals and CO on bare metals, 31% for other molecules there and 41% on bare conducting compounds. Against the RPA on its own structures, on Cu, Ru, Mo and TiN, r²SCAN+rVV10 bound molecules more strongly by 0.42 eV on average (44%, in 38 cases), and atoms and radicals by 0.45 eV (12%, in 17). rev-vdW-DF2 did so by 21% and 13%. In 70 random cases, two searches that were at least as thorough as this one differed by over 0.05 eV in five (by up to 1.2 eV, or about 50%), and in a sixth only one of them found a minimum with the molecule whole. So a lower structure is missed in a few per cent or more. In 25 cases, 1.3 to 2 times the area moved the energy by 0.02 eV on average (1%), and 0.19 at most. On ten metallic faces two more held layers moved CO's and O's energies by 0.06 eV on average (2%), and by 0.13 at most.", "notes": ["The energies count from a single molecule, but its vapour can be largely dimers or larger clusters, from which it would bind less strongly."], "adsorption_energy_eV": {"r²SCAN+rVV10": -2.9, "rev-vdW-DF2": -2.4, "vdW-DF2": -1.87}, "agreement": "The 3 functionals agree on the sign. They span 1.03 eV, or 36% of r²SCAN+rVV10's value.", "log10_of_the_desorption_rate_per_s": {"about": "Only an estimate, which takes the binding energy for the barrier. Its prefactor of 1e16 per second is assumed, and could be off by two or three powers of ten. Each 0.1 eV of error in the energy is about another, and r²SCAN+rVV10 mostly binds too strongly, so the true rate is probably higher, and may lie outside the range. A reaction may come first.", "150 °C": {"r²SCAN+rVV10": -19, "range_over_the_functionals": [-19, -6]}, "300 °C": {"r²SCAN+rVV10": -10, "range_over_the_functionals": [-10, 0]}}, "in_r²SCAN+rVV10": {"geometry": {"about": "A bond here is a distance within 0.4 Å of the sum of two covalent radii, or 0.3 Å with H.", "binding": "Its Hf is bonded to 2 O of the surface; 2 of its O are each bonded to 1 W of the surface.", "bonds_to_the_surface": {"adsorbate Hf (which had bonds to 4 O) to surface O (which had bonds to 3 W)": {"ang": [2.16, 2.3], "bond_index_ICOBI": [0.43, 0.32]}, "adsorbate O (which had bonds to 1 C and 1 Hf) to surface W (which had 1 O among its neighbours)": {"ang": [2.07, 2.2], "bond_index_ICOBI": [0.51, 0.35]}}, "height_of_its_lowest_O_over_the_outermost_O_ang": 1.06, "its_most_changed_bonds_free_and_adsorbed_ang": {"Hf–O": [[1.922, 2.201], [1.918, 2.072], [1.915, 1.938], [1.922, 1.935]], "C–O": [[1.397, 1.444], [1.398, 1.441], [1.398, 1.408], [1.397, 1.4]], "C–H": [[1.097, 1.107], [1.091, 1.098], [1.097, 1.09], [1.097, 1.092]]}, "largest_move_in_the_slab_but_for_H_ang": {"O": 0.31}, "shortest_distance_to_its_periodic_images_ang": 5.02}, "parts_of_the_energy_eV": {"straining_the_slab": 0.93, "straining_the_adsorbate": 2.14, "between_its_periodic_images_without_the_slab": -0.01, "joining_the_two_in_those_shapes": -5.96}, "rVV10's_term_within_the_whole_eV": -1.22, "bader_charges_e": {"net_on_the_adsorbate's_atoms": 0.12, "at_its_closest_bonds_before_and_after": {"adsorbate Hf (which had bonds to 4 O)": [2.65, 2.65], "surface O (which had bonds to 3 W)": [-1.14, -1.25], "adsorbate O (which had bonds to 1 C and 1 Hf)": [-1.27, -1.2], "surface W (which had 1 O among its neighbours)": [0.39, 0.58]}}, "dipole_of_the_free_adsorbate_debye": 0.96, "work_function_clean_and_covered_eV": [5.13, 4.27], "d_band_centre_of_the_clean_site_from_the_fermi_level_eV": {"W": -0.18}, "other_relaxed_structures": [{"binding": "Its Hf is bonded to 2 O of the surface; 2 of its O are each bonded to 1 W of the surface.", "closest_bonds": ["adsorbate Hf (which had bonds to 4 O) to surface O (which had bonds to 3 W), 2.28 Å", "adsorbate Hf (which had bonds to 4 O) to surface O (which had bonds to 3 W), 2.28 Å"], "energy_from_the_same_zero_eV": -2.87}, {"binding": "1 of its O is bonded to 1 W of the surface; 1 of its O is bonded to 2 W of the surface; its Hf is bonded to 1 O of the surface.", "closest_bonds": ["adsorbate O (which had bonds to 1 C and 1 Hf) to surface W (which had 1 O among its neighbours), 2.19 Å", "adsorbate O (which had bonds to 1 C and 1 Hf) to surface W (which had 1 O among its neighbours), 2.24 Å"], "energy_from_the_same_zero_eV": -2.87}, {"binding": "Its Hf is bonded to 1 O and 2 W of the surface; 1 of its O is bonded to 1 W of the surface; 1 of its O is bonded to 2 W of the surface.", "closest_bonds": ["adsorbate Hf (which had bonds to 4 O) to surface W (which had 1 O among its neighbours), 2.90 Å", "adsorbate O (which had bonds to 1 C and 1 Hf) to surface W (which had 1 O among its neighbours), 2.13 Å"], "energy_from_the_same_zero_eV": -2.71}], "structure": {"about": "In Å, from the slab's nearest atom, with z along the outward normal.", "cell_ang": [[13.78, 0.0, 0.0], [-3.989, 12.308, 0.0], [0.0, 0.0, 32.0]], "adsorbate": ["Hf -0.21 1.92 2.67", "C 1.06 -1.46 3.79", "C -0.18 -1.31 2.95", "O -0.05 -0.19 2.06", "H 0.94 -2.31 4.47", "H 1.93 -1.64 3.16", "H 1.24 -0.57 4.39", "H -0.36 -2.21 2.36", "H -1.07 -1.14 3.57", "C -1.56 2.25 6.42", "C -0.39 1.54 5.78", "O -0.65 1.25 4.43", "H -2.47 1.64 6.36", "H -1.75 3.20 5.92", "H -1.36 2.46 7.48", "H -0.18 0.60 6.31", "H 0.51 2.17 5.84", "C 0.47 5.68 3.70", "C 1.47 4.58 3.39", "O 0.87 3.31 3.46", "H -0.37 5.64 3.01", "H 0.09 5.58 4.71", "H 0.95 6.66 3.60", "H 2.31 4.62 4.08", "H 1.88 4.73 2.37", "C -3.87 3.16 3.32", "C -3.33 1.81 2.95", "O -2.19 1.94 2.07", "H -3.10 3.79 3.76", "H -4.28 3.69 2.45", "H -4.69 3.05 4.04", "H -2.99 1.27 3.83", "H -4.10 1.20 2.47"], "nearest_atoms_of_the_slab": ["W 0.00 0.00 0.00", "O 1.23 1.62 1.09", "W -1.83 2.09 -0.10", "O -0.60 3.51 1.05", "O -5.86 1.38 0.97", "O -2.22 -2.74 0.98", "O -4.03 -0.69 0.97", "O 2.86 -0.66 0.98", "W -4.22 1.03 -0.21", "W -0.56 -3.07 -0.18", "W -3.60 4.20 -0.23", "O -2.56 5.49 0.98", "O 4.32 5.50 0.98", "O -0.40 -4.78 0.98", "W 3.30 4.22 -0.24", "W 1.48 6.26 -0.23", "O 2.50 7.55 0.98", "W -6.00 3.11 -0.18", "W 0.92 3.16 -0.24", "W -0.92 5.16 -0.18", "W -2.40 -1.03 -0.18", "W 1.84 -1.99 -0.22", "O 4.66 -2.71 0.98", "O -7.66 3.44 0.97", "W 2.71 1.07 -0.18", "W -5.42 6.24 -0.22"]}}, "as_the_other_functionals_relaxed_it": {"rev-vdW-DF2": {"lattice_longer_by_percent": 0.3, "bond_from_its_Hf_to_O_ang": 2.17}, "vdW-DF2": {"lattice_longer_by_percent": 2.7, "bond_from_its_Hf_to_O_ang": 2.19}}, "orbital_levels_from_the_vacuum_eV": {"about": "An empty level within 1.2 eV of the vacuum is left out.", "r²SCAN+rVV10": {"free_adsorbate": {"highest_filled": -6.16}}}, "runs_below": "They are those on the slab with its adsorbate, and any that ran out of memory. The references' had like inputs, and are left out with their warnings. The first steps were stopped after six on purpose, which the DFT code can call a failure.", "run_times": ["relaxations with a learned potential, and not DFT (141 atoms): 60 s on one shared H100.", "search for poses with the learned potential PET-MAD-S 1.6.0 and D3 (141 atoms): 2,358 s on 16 vCPUs (AMD EPYC).", "run in the DFT code that needed more memory, 9 runs: 141 to 357 s each on 8 vCPUs (AMD EPYC, Intel Xeon).", "r²SCAN+rVV10 first steps from several poses in the DFT code, 3 runs (141 atoms): 794 to 2,389 s each on 16 vCPUs (AMD EPYC, Intel Xeon).", "r²SCAN+rVV10 relaxation, 5 runs (141 atoms): 888 to 1,589 s each on 16 vCPUs (AMD EPYC, Intel Xeon).", "r²SCAN+rVV10 single point, 5 runs (141 atoms): 346 to 952 s each on 32 vCPUs (AMD EPYC, Intel Xeon).", "rev-vdW-DF2 relaxation (141 atoms): 749 s on 16 vCPUs (AMD EPYC).", "rev-vdW-DF2 single point (141 atoms): 157 s on 32 vCPUs (AMD EPYC).", "vdW-DF2 relaxation (141 atoms): 1,111 s on 16 vCPUs (AMD EPYC).", "vdW-DF2 single point (141 atoms): 179 s on 32 vCPUs (Intel Xeon)."]}